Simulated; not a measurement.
{"formula": "MgNi2In", "space_group": "P6_3/mmc", "property": "orbital make-up of the electronic states", "method": {"name": "r²SCAN, with Löwdin's projections of the states", "program": "our DFT code", "known_error": "In our tests on 61 crystals, our DFT code and VASP agreed within 0.05 eV on a centre and 1 point on a share nine times in ten, but another choice of orbitals often changes a share by 10 to 60% of itself, and typically moves a centre by 0.1 eV, or by 0.3 for an early metal's d and 0.7 for a metal's p."}, "notes": ["Our DFT code projects the states on free atoms' orbitals, made orthogonal by Löwdin's method, and our own script averages over energy, so counts and shares are approximate.", "A shell's centre is the mean energy of the middle 80% of its filled states, over all its element's atoms, and its marks are the means around their 10% and 90% points. Its count includes its share of the bonds, so a formally empty shell has one too.", "Energies are from the Fermi level, and states are counted down to −12 eV, or −17 for In 5s and In 5p. A shell may have gaps between its marks, so its centre is a mean and needn't be a level. Weight in a distant band can pull a mark far out, and the centre too.", "Densities of states are of both spins, and are converged to about 5%, except beside narrow peaks and in dips. Those at the Fermi level are averaged over about 0.1 eV, so beside a steep edge they take in its tail.", "The rest of the states lies in shells that aren't named, such as most elements' outer s, or in no orbital, as between the atoms. Most metals' empty p shells aren't projected on, so their neighbours' counts and shares take in part of that weight.", "These states are calculated without spin–orbit coupling, which would split In 5p."], "caution": "The crystal's structure or ground state is in some doubt; see the notes after the results.", "structure": {"cell": {"a": 4.281, "c": 7.57}, "sites": [["Mg", "2a", 0, 0, 0], ["Ni", "4f", "1/3", "2/3", 0.5919], ["In", "2c", "1/3", "2/3", 0.25]], "relaxed_in": "r²SCAN", "starting_structure": "a calculated one from the Open Quantum Materials Database"}, "values": {"filled_shells": {"Ni 3d": {"electrons_per_atom": 9.0, "centre_eV": -1.58, "lower_mark_eV": -2.7, "upper_mark_eV": -0.6}, "In 5s": {"electrons_per_atom": 1.4, "centre_eV": -6.21, "lower_mark_eV": -8.3, "upper_mark_eV": -2.8}, "In 5p": {"electrons_per_atom": 2.8, "centre_eV": -3.14, "lower_mark_eV": -5.8, "upper_mark_eV": -0.7}}, "states_at_the_fermi_level_per_eV_per_atom": 0.6, "mean_states_per_eV_per_atom_in_ranges_from_the_fermi_level": {"−1.5 to 0 eV": 1.51, "−0.3 to 0 eV": 0.7, "0 to 0.3 eV": 0.55, "0 to 1.5 eV": 0.36}, "shares_at_the_fermi_level_percent": {"Ni 3d": 58, "In 5p": 25, "In 5s": 3, "the rest": 14}, "states_at_the_fermi_level_per_eV_per_atom_of_its_element": {"Ni 3d": 0.7, "In 5s": 0.074, "In 5p": 0.6}}, "ground_state": {"method": "r²SCAN", "program": "our DFT code", "energy_above_hull_meV_per_atom": 50, "magnetic_order": "none"}, "notes_on_the_results": {"notes": ["Within 1.5 eV of the Fermi level the density of states, per eV and atom and averaged over about 0.1 eV, is highest (2.29) at −1.00 eV. It stays above half of that from −2.73 to −0.43 eV, which reaches beyond those 1.5 eV. Within 1.5 eV of the Fermi level it is lowest (0.22) at the upper end of that range.", "The remaining notes are on the crystal's structure and ground state.", "Another structure of this formula, one from the Materials Project in space group Fm-3m, lies 34 meV per atom below the crystal."]}, "run_times": {"this_property": ["Our DFT code, r²SCAN single point with density of states (8 atoms, 500 k-points, 2,916-point k-mesh for the density of states): 56 s on 4 vCPUs (Intel Xeon)."]}}